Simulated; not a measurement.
{"material": "amorphous SiO₂/largely crystalline HfO₂ with an oxide layer of 75% Ga and 25% Y", "family": "dipole layers between amorphous silica and largely crystalline hafnia", "design": {"dopant": "Ga", "codopant": "Y", "share": 25}, "added_cations_1e14_per_cm2": {"Ga": 5.44, "Y": 1.81}, "method": "Learned potentials made this structure. NEP89 quenched the two films, and PET-MAD relaxed them, and then, with every mass set to 25 u, melted the middle of the stack at 5000 K, held it at 3200 K for 4.5 ps, cooled it to 1400 K in 9 ps and then to 100 K, and relaxed it. r²SCAN at 500 eV (PAW, Γ point, dipole correction) then relaxed it for up to 12 steps, towards 0.12 eV/Å. Atoms tagged 0 stayed where the potentials put them, and those tagged 2 moved as one body. The undoped stacks' and crystalline oxides' values were calculated beforehand in the DFT code, with the same PAW files. A threshold shift is the vacuum step of a blank, which is the same stack with a layer of HfO₂, less this stack's.", "check_against_measurements": "This method missed its check: for six elements, differences between mean shifts were 0.32 V off, where 0.25 was allowed and predicting no change gives 0.44. That supports a large change's direction, and not its size. The other quantities are unchecked. No measured shift was compared for Ga. Measured with Y alone, in other stacks: −0.14 V for 0.1 nm of its oxide, and −0.22 V for 0.7 nm (Zheng et al., IEEE Transactions on Electron Devices, 2022).", "limits": "There is no silicon channel, gate metal or fixed charge, and the layer was put at the interface by hand. The potentials have no explicit long-range electrostatics. PET-MAD's energies favour large dipoles more than r²SCAN's do, so it probably exaggerates differences between layers. The slab's free faces can set its gap. The melt's height is fixed by an assumed volume for each oxide, which the added thickness mostly repeats.", "note": "This is one small glass. Its step scatters from glass to glass by 0.6 to 1.2 V, depending on the layer, so only the mean of many is a prediction. A state's shares are as the DFT code divides it among the atoms, and another division would give other shares.", "zero_of_the_shifts": "The blank only adds HfO₂ to HfO₂, which should shift nothing, yet its vacuum step lies 0.26 ± 0.05 V from that of the stack with no layer, for an unknown cause. So the zero of these shifts is unsure by about that much, and those from the blank were mostly more negative than the measured ones. This layer's mean shift is negative from the blank and positive from the stack with no layer, so the calculation doesn't show which way it moves a threshold.", "threshold_shift_of_all_cells_V": {"mean": -0.03, "standard_error": 0.063, "cells": 128, "mean_from_the_stack_with_no_layer": 0.234}, "r2SCAN": {"vacuum_step_hafnia_less_silica_eV": -1.775, "slab_gap_eV": 4.111, "highest_filled_state_shares": {"O": 0.95, "Si": 0.0, "Hf": 0.04, "Y": 0.0, "Ga": 0.01}, "lowest_empty_state_shares": {"O": 0.46, "Si": 0.01, "Hf": 0.44, "Y": 0.0, "Ga": 0.08}, "threshold_shift_V": -0.082, "largest_force_left_eV_per_angstrom": 0.098, "dopants": {"Ga": {"effective_coordination_number": 4.16, "oxygen_bond_angstrom": 1.878, "share_of_its_oxygens_on_Si": 0.35, "share_of_its_oxygens_on_Hf": 0.6}, "Y": {"effective_coordination_number": 5.21, "oxygen_bond_angstrom": 2.283, "share_of_its_oxygens_on_Si": 0.55, "share_of_its_oxygens_on_Hf": 0.64}}, "Si_O_Si_bridges": 40, "oxygens_on_one_Si": 16, "O_O_bonds": 0}, "structure_from_the_learned_potentials": {"cell_angstrom": [10.5, 10.5, 29.0], "elements": "O O Si O Si O O O O O Si Si O O O O O O O Si O O Si O O O O O Si O O O O Si O Si O Si O O Si O O O Si O O O Si O Si Si Si Si Si O O O O O O O O O Si Si Si Si O Si O Si Hf O O O Hf Hf O O O O O O Hf Hf O O O O O O O O O O O O O O O Hf Hf O O Hf Hf O O Hf Hf O O O Hf O O Hf Hf Hf O Hf O O O O O Hf O O Hf Hf O Hf O O O O Hf Hf O O Hf Hf O O Y O Ga O Ga Ga Ga O Ga O O Y Ga O O O O O", "tags": "00010011011110000011101100110101000001010110010010111111110011111000000011221221212122212111122122222211211112222122112211212112221121111212111211111111111111111111", "positions_angstrom": [[3.497, 2.172, 6.426], [4.709, 10.22, 8.753], [0.591, 2.062, 8.788], [7.429, 2.575, 9.292], [2.102, 1.363, 6.436], [1.678, 7.81, 5.329], [0.75, 2.028, 10.383], [3.298, 3.697, 12.043], [9.574, 1.588, 8.445], [8.867, 0.943, 10.778], [6.817, 3.937, 9.825], [9.404, 4.835, 11.303], [5.601, 3.868, 10.866], [1.025, 2.388, 5.771], [9.637, 4.157, 6.519], [4.038, 8.484, 5.98], [7.383, 0.137, 8.395], [5.687, 0.768, 6.586], [4.996, 8.314, 10.712], [4.473, 4.719, 11.696], [10.333, 5.721, 10.307], [10.448, 8.305, 9.061], [4.63, 1.023, 9.773], [7.975, 4.711, 10.621], [1.365, 6.654, 7.709], [8.922, 6.267, 8.14], [8.605, 7.556, 10.682], [2.376, 7.859, 9.974], [2.509, 8.99, 6.086], [6.755, 7.255, 12.45], [2.26, 10.498, 5.561], [0.225, 0.932, 12.739], [4.19, 7.248, 8.357], [8.236, 1.189, 9.263], [9.948, 6.637, 5.794], [6.011, 10.142, 7.728], [7.526, 5.428, 6.1], [3.921, 7.332, 9.956], [5.747, 3.474, 6.501], [2.505, 1.916, 14.056], [4.978, 2.168, 7.041], [7.352, 1.941, 12.909], [9.733, 3.357, 11.929], [4.911, 2.234, 8.684], [9.001, 5.64, 6.648], [8.994, 5.764, 12.632], [5.216, 6.1, 6.461], [1.629, 1.094, 7.985], [6.279, 0.916, 12.343], [0.963, 3.523, 8.148], [5.691, 8.496, 12.158], [9.556, 6.966, 9.481], [10.115, 1.744, 11.515], [3.225, 2.44, 15.486], [8.393, 7.308, 12.288], [3.976, 5.906, 10.692], [4.59, 8.349, 13.334], [1.97, 2.544, 16.49], [6.573, 4.87, 8.554], [2.074, 9.091, 7.639], [6.621, 9.802, 12.432], [3.365, 1.091, 10.75], [10.373, 10.104, 15.352], [5.439, 9.821, 17.632], [7.473, 1.571, 16.714], [6.244, 4.941, 6.947], [4.938, 7.596, 6.989], [1.471, 7.997, 8.634], [6.199, 8.6, 7.261], [1.042, 6.544, 6.11], [1.518, 5.007, 5.826], [0.704, 3.779, 6.546], [9.962, 8.564, 19.602], [4.209, 2.696, 19.172], [6.267, 6.431, 21.856], [9.767, 3.908, 21.666], [9.687, 4.349, 19.534], [8.017, 5.315, 22.148], [8.013, 9.195, 23.602], [9.86, 3.321, 14.874], [6.267, 3.906, 21.664], [7.785, 4.997, 20.02], [2.767, 6.43, 21.858], [8.374, 2.569, 19.711], [4.516, 5.316, 22.148], [1.015, 0.068, 22.134], [8.02, 6.756, 23.668], [0.385, 2.809, 18.754], [9.766, 1.187, 21.848], [1.182, 7.823, 20.015], [4.352, 7.883, 19.498], [6.427, 1.851, 18.01], [7.288, 0.226, 15.819], [4.514, 9.196, 23.606], [4.517, 6.755, 23.671], [1.061, 5.01, 20.028], [6.264, 9.159, 21.653], [4.515, 3.942, 23.617], [9.767, 6.433, 21.846], [4.514, 1.5, 23.663], [9.767, 9.162, 21.651], [6.267, 7.905, 23.239], [8.472, 9.102, 15.158], [4.021, 6.862, 15.747], [2.767, 9.156, 21.652], [6.505, 3.444, 19.549], [9.758, 1.108, 19.033], [9.281, 6.811, 18.964], [9.136, 4.554, 17.567], [1.015, 5.316, 22.147], [9.767, 7.903, 23.233], [1.017, 3.942, 23.619], [1.016, 1.499, 23.665], [2.035, 8.097, 17.484], [2.767, 7.905, 23.239], [2.766, 1.182, 21.847], [2.421, 9.922, 15.164], [4.328, 0.95, 18.13], [9.766, 2.649, 23.246], [6.266, 2.648, 23.245], [6.827, 5.456, 15.405], [0.236, 3.62, 16.545], [8.015, 3.942, 23.621], [6.556, 7.312, 18.467], [2.765, 3.906, 21.663], [3.348, 5.524, 18.096], [2.564, 0.014, 18.044], [4.515, 0.066, 22.132], [1.012, 6.754, 23.669], [6.266, 1.183, 21.85], [5.45, 6.707, 14.453], [2.876, 4.178, 19.521], [8.016, 1.5, 23.667], [2.642, 8.975, 19.452], [8.091, 10.038, 19.797], [4.262, 1.314, 16.105], [0.774, 0.025, 20.079], [1.015, 9.194, 23.605], [8.046, 6.282, 17.483], [8.016, 0.069, 22.133], [8.846, 7.604, 16.325], [4.655, 5.042, 20.111], [6.111, 9.127, 19.368], [2.766, 2.648, 23.242], [4.546, 10.419, 19.979], [6.151, 4.734, 17.921], [8.076, 3.693, 13.924], [4.153, 3.777, 15.461], [1.268, 9.632, 16.708], [6.527, 8.347, 15.073], [1.138, 0.426, 14.232], [2.486, 6.478, 16.709], [3.447, 1.942, 12.386], [1.157, 5.31, 16.364], [4.974, 6.281, 18.719], [9.016, 1.649, 17.214], [5.937, 1.045, 10.756], [4.833, 9.861, 15.128], [5.786, 4.089, 16.195], [5.107, 5.308, 13.057], [4.881, 1.009, 13.225], [7.062, 2.827, 15.739], [8.964, 8.344, 13.352], [10.219, 9.763, 17.985]]}, "structure_after_r2SCAN": {"cell_angstrom": [10.5, 10.5, 29.0], "elements": "O O Si O Si O O O O O Si Si O O O O O O O Si O O Si O O O O O Si O O O O Si O Si O Si O O Si O O O Si O O O Si O Si Si Si Si Si O O O O O O O O O Si Si Si Si O Si O Si Hf O O O Hf Hf O O O O O O Hf Hf O O O O O O O O O O O O O O O Hf Hf O O Hf Hf O O Hf Hf O O O Hf O O Hf Hf Hf O Hf O O O O O Hf O O Hf Hf O Hf O O O O Hf Hf O O Hf Hf O O Y O Ga O Ga Ga Ga O Ga O O Y Ga O O O O O", "tags": "00010011011110000011101100110101000001010110010010111111110011111000000011221221212122212111122122222211211112222122112211212112221121111212111211111111111111111111", "positions_angstrom": [[3.497, 2.172, 6.426], [4.709, 10.22, 8.753], [0.591, 2.062, 8.788], [7.434, 2.576, 9.299], [2.102, 1.363, 6.436], [1.678, 7.81, 5.329], [0.722, 2.024, 10.387], [3.204, 3.73, 12.01], [9.574, 1.588, 8.445], [8.816, 0.909, 10.762], [6.768, 3.913, 9.815], [9.327, 4.83, 11.306], [5.492, 3.772, 10.773], [1.025, 2.388, 5.771], [9.637, 4.157, 6.519], [4.038, 8.484, 5.98], [7.383, 0.137, 8.395], [5.687, 0.768, 6.586], [4.958, 8.369, 10.654], [4.455, 4.661, 11.661], [10.259, 5.698, 10.3], [10.448, 8.305, 9.061], [4.588, 1.019, 9.747], [7.844, 4.699, 10.72], [1.365, 6.654, 7.709], [8.922, 6.267, 8.14], [8.563, 7.566, 10.655], [2.361, 7.83, 9.978], [2.509, 8.99, 6.086], [6.656, 7.216, 12.358], [2.26, 10.498, 5.561], [0.081, 0.846, 12.656], [4.19, 7.248, 8.357], [8.236, 1.189, 9.263], [9.948, 6.637, 5.794], [6.011, 10.142, 7.728], [7.526, 5.428, 6.1], [3.911, 7.332, 9.948], [5.747, 3.474, 6.501], [2.255, 1.844, 13.906], [4.978, 2.168, 7.041], [7.21, 1.909, 12.835], [9.663, 3.341, 11.872], [4.911, 2.234, 8.684], [9.001, 5.64, 6.648], [8.932, 5.78, 12.622], [5.216, 6.1, 6.461], [1.629, 1.094, 7.985], [6.118, 0.885, 12.333], [0.963, 3.523, 8.148], [5.585, 8.447, 12.13], [9.539, 6.974, 9.476], [10.041, 1.742, 11.476], [2.907, 2.373, 15.344], [8.293, 7.288, 12.245], [4.028, 5.943, 10.749], [4.414, 8.198, 13.222], [1.658, 2.484, 16.358], [6.573, 4.87, 8.554], [2.074, 9.091, 7.639], [6.424, 9.776, 12.553], [3.288, 1.109, 10.672], [10.158, 10.007, 15.211], [5.032, 9.658, 17.412], [7.063, 1.456, 16.502], [6.244, 4.941, 6.947], [4.938, 7.596, 6.989], [1.471, 7.997, 8.634], [6.199, 8.6, 7.261], [1.042, 6.544, 6.11], [1.518, 5.007, 5.826], [0.704, 3.779, 6.546], [9.475, 8.358, 19.365], [3.804, 2.47, 19.036], [5.787, 6.17, 21.632], [9.287, 3.647, 21.442], [9.223, 4.119, 19.316], [7.536, 5.054, 21.924], [7.532, 8.933, 23.378], [9.487, 3.204, 14.69], [5.787, 3.645, 21.44], [7.32, 4.751, 19.81], [2.286, 6.169, 21.633], [7.935, 2.337, 19.478], [4.036, 5.055, 21.924], [0.535, -0.193, 21.91], [7.54, 6.494, 23.444], [-0.026, 2.601, 18.525], [9.286, 0.926, 21.624], [0.708, 7.616, 19.74], [3.884, 7.654, 19.246], [6.004, 1.678, 17.786], [6.885, 0.112, 15.603], [4.034, 8.934, 23.382], [4.036, 6.494, 23.447], [0.6, 4.779, 19.803], [5.783, 8.898, 21.428], [4.034, 3.68, 23.393], [9.286, 6.172, 21.622], [4.034, 1.239, 23.438], [9.286, 8.9, 21.426], [5.787, 7.644, 23.014], [8.236, 9.021, 15.128], [3.721, 6.649, 15.624], [2.286, 8.895, 21.428], [6.042, 3.205, 19.348], [9.336, 0.908, 18.794], [8.805, 6.592, 18.813], [8.753, 4.39, 17.346], [0.535, 5.055, 21.923], [9.286, 7.642, 23.009], [0.537, 3.681, 23.395], [0.536, 1.238, 23.441], [1.651, 7.899, 17.247], [2.286, 7.644, 23.015], [2.285, 0.921, 21.622], [2.221, 9.764, 14.978], [3.9, 0.764, 17.951], [9.286, 2.388, 23.022], [5.786, 2.387, 23.02], [6.558, 5.368, 15.389], [-0.127, 3.514, 16.328], [7.535, 3.68, 23.396], [6.102, 7.1, 18.226], [2.284, 3.645, 21.439], [2.873, 5.271, 17.86], [2.129, -0.161, 17.823], [4.034, -0.195, 21.908], [0.531, 6.493, 23.444], [5.786, 0.922, 21.626], [5.203, 6.614, 14.393], [2.395, 3.93, 19.285], [7.536, 1.238, 23.442], [2.179, 8.753, 19.229], [7.606, 9.781, 19.591], [3.922, 1.238, 15.961], [0.328, -0.206, 19.85], [0.534, 8.933, 23.38], [7.639, 6.115, 17.258], [7.536, -0.192, 21.909], [8.558, 7.45, 16.201], [4.147, 4.84, 19.894], [5.656, 8.888, 19.14], [2.286, 2.387, 23.018], [4.08, 10.17, 19.758], [5.682, 4.521, 17.766], [7.718, 3.725, 13.77], [3.809, 3.711, 15.26], [0.979, 9.461, 16.491], [6.287, 8.193, 15.024], [0.971, 0.284, 14.092], [2.107, 6.284, 16.468], [3.282, 1.958, 12.298], [0.74, 5.206, 16.023], [4.508, 6.048, 18.481], [8.599, 1.47, 16.994], [5.876, 0.966, 10.738], [4.646, 9.809, 14.974], [5.42, 3.962, 16.024], [5.234, 5.093, 13.02], [4.7, 1.03, 13.161], [6.684, 2.724, 15.539], [8.793, 8.339, 13.331], [9.73, 9.562, 17.749]]}, "run_times": ["melt and quench of 2 cells with the learned potential PET-MAD, 64 runs (164 atoms): 2,656 to 9,174 s each on 4 vCPUs (AMD EPYC, Intel Xeon).", "r²SCAN relaxation, 128 runs (164 atoms): 116 to 869 s each on 16 vCPUs (AMD EPYC, Intel Xeon).", "HSE06 single point, 4 runs (164 atoms): 796 to 1,583 s each on 16 vCPUs (Intel Xeon)."]}